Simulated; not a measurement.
{"formula": "LaYGa2Al2", "space_group": "P-3m1", "property": "electric field gradients and quadrupole couplings", "method": {"name": "r²SCAN", "program": "dft", "known_error": "In our tests on 74 crystals, 83 quadrupole couplings of various elements lay typically 10% from the measured ones, and within 25% four times in five, though small ones can be far off."}, "notes": ["The gradients are for atoms at rest. Vzz is the tensor's principal value of largest size. A coupling is the size of eQVzz/h, for the isotope's tabulated quadrupole moment Q (Stone, IAEA, INDC(NDS)-0833, 2021)."], "caution": "Some of these results are doubtful; see the notes after them.", "values": {"sites": {"La": {"Vzz_1e21_V_per_m2": 3.29, "asymmetry": 0.0, "isotope": "139La", "quadrupole_coupling_size_MHz": 16.4, "highest_NQR_line_MHz": 3.51}, "Y": {"Vzz_1e21_V_per_m2": 0.21, "asymmetry": 0.0}, "Ga": {"Vzz_1e21_V_per_m2": 2.14, "asymmetry": 0.0, "isotope": "69Ga", "quadrupole_coupling_size_MHz": 8.85, "highest_NQR_line_MHz": 4.43}, "Al": {"Vzz_1e21_V_per_m2": 0.42, "asymmetry": 0.0, "Vzz_axis": "along c", "isotope": "27Al", "quadrupole_coupling_size_MHz": 1.47, "highest_NQR_line_MHz": 0.442}}}, "structure": {"cell": {"a": 4.298, "c": 8.64}, "sites": [["La", "1a", 0, 0, 0], ["Y", "1b", 0, 0, 0.5], ["Ga", "2d", "1/3", "2/3", 0.2651], ["Al", "2d", "1/3", "2/3", 0.7388]], "relaxed_in": "r²SCAN", "starting_structure": "a calculated one from the Alexandria database"}, "ground_state": {"method": "r²SCAN", "program": "dft", "energy_above_hull_meV_per_atom": 30, "magnetic_order": "none"}, "notes_on_the_results": {"notes": ["By Löwdin's projections, Al's p orbital along the axis of Vzz holds 0.83 electrons, and the two across it 0.73 each on average. These counts move charge from anions to cations, so they compare only between sites with like neighbours, and to about 0.03 electron. In our tests an imbalance of under 0.2 electron followed the gradient poorly.", "At La, Y and Ga, a coarser mesh of k-points may change the gradient by up to a quarter, or by 0.04 × 10²¹ V/m² where it is small."]}, "run_times": {"this_property": ["r²SCAN single point with electric field gradients (6 atoms, 3,630 k-points): 8 s on 16 vCPUs (AMD EPYC).", "r²SCAN single point with electric field gradients (6 atoms, 1,800 k-points): 17 s on 4 vCPUs (AMD EPYC).", "r²SCAN single point (6 atoms, 882 k-points): 12 s on 4 vCPUs (AMD EPYC).", "Together these used 4.1 vCPU-minutes."]}}